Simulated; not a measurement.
{"formula": "WO2I2", "space_group": "P4/mmm", "property": "optical response and colour of a metal", "method": {"name": "r²SCAN+rVV10", "program": "dft", "known_error": "In our tests on 21 metals, its reflectance near 633 nm missed the measured one by 4 percentage points in the median, but by 19 to 28 in copper, TiN and AuAl₂, and in an earlier test by 38 in VN."}, "notes": ["The spectrum is that of independent particles, without local fields or spin–orbit coupling. The free electrons' damping isn't calculated, but taken as 0.1 eV. The transitions between bands are smeared by 0.1 eV, and their lifetimes, which would smooth peaks and dips, are left out.", "A reflectance is a flat surface's at normal incidence, and the colour is that of its mirror reflection in daylight. They and ε are means over polarisations. The film is free-standing and has that mean ε, and the sunlight is AM1.5G. The sphere is far smaller than the wavelength, and a value for a range is a mean over photon energy.", "Local fields would change ε most for light polarised perpendicular to its layers."], "caution": "Some of these results are doubtful; see the notes after them.", "structure": {"cell": {"a": 3.785, "c": 9.273}, "sites": [["W", "1a", 0, 0, 0], ["O", "2f", 0, 0.5, 0], ["I", "2g", 0, 0, 0.2913]], "relaxed_in": "r²SCAN+rVV10", "starting_structure": "a calculated one from the Alexandria database"}, "values": {"unscreened_plasma_energy_of_free_electrons_eV": null, "polarisation_of_plasmon_and_onset": "none, as they are those of the mean ε", "lowest_plasmon_eV": null, "interband_onset_eV": 0.83, "reflectance_percent": {"450 nm": 34, "550 nm": 48, "633 nm": 53, "650 nm": 53}, "permittivity_at_633_nm": {"ε1": -4.7, "ε2": 23}, "interband_ε2": {"0.5 eV": 0.26, "0.75 eV": 0.25, "1 eV": 10, "1.25 eV": 10, "1.5 eV": 4.9, "2 eV": 20, "3 eV": 1.9, "5 eV": 5.2}, "plasmonic_quality_−ε1/ε2_at_633_nm": 0.2, "colour_CIELAB": {"L*": 75, "a*": -3, "b*": 16, "C*": 16}, "sunlight_absorbed_by_an_opaque_piece_percent": 59, "daylight_through_a_10_nm_film_percent": 44, "width_of_hyperbolic_range_eV": 0.29, "absorption_of_a_small_sphere_in_water_um2_per_um3": {"400 to 700 nm": 31, "700 to 1350 nm": 3.8}, "mean_interband_ε2_from_800_to_2500_nm": 5.5}, "ground_state": {"method": "r²SCAN+rVV10", "program": "dft", "energy_above_hull_meV_per_atom": 24, "magnetic_order": "none"}, "notes_on_the_results": {"notes": ["In this method it is a semimetal, whose few free carriers depend on how the Fermi level is smeared. Their plasma energy comes out about 1.4 eV (1.7 across c and 0.5 along c), which is too rough to count as a value, and the plasmon gets none either.", "Up to 8 eV, the mean ε₂ of the transitions between bands has local peaks of 13 at 1.1 eV, 29 at 1.9 eV and 5.3 at 5.0 eV. It first reaches 1 at 0.83 eV.", "At 633 nm, by axis, ε is −7.0 + 33i across c and −0.23 + 4.0i along c. Depending on the polarisation, it reflects 65% across c and 29% along c, a contrast of 36 points.", "Between 0.5 and 5 eV, a small sphere of it in water absorbs with its most prominent peak at 2.64 eV, where its cross-section for each volume is 60 μm² per μm³ and ε is −2.9 + 3.2i for the polarisation that absorbs most. The sphere's plasmon needs ε₁ near −3.5 and a small ε₂.", "From 2.32 eV to 2.61 eV the crystal is hyperbolic: ε₁ is negative for one polarisation and positive for another, and in both larger in size than ε₂. The loss matters least at 2.48 eV, where ε is −5.3 + 4.4i across c and 3.2 + 1.8i along c. Its lower end is set by the positive ε₁, and just beyond it ε is 2.2 + 2.3i along c. Its upper end is set by the negative ε₁, and just beyond it ε is −3.2 + 3.2i across c.", "The remaining notes are on the crystal's structure and ground state.", "The crystal lies 24 meV per atom above another structure of this formula, one from our own calculations in space group C2/c.", "The ground state's bands, in r²SCAN+rVV10, touch or overlap only slightly, and that functional can close a real gap.", "Spin–orbit coupling takes the ground state's density of states at the Fermi level from 0.17 to 0.20 per eV per atom."]}, "run_times": {"this_property": ["r²SCAN+rVV10 single point with independent-particle optics (5 atoms, 432 k-points, 73 bands, k·p interpolation between the k-points): 63 s on 4 vCPUs (Intel Xeon)."]}}